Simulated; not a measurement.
{"property": "adsorption energy", "adsorbate": "Ga2Cl6", "adsorbate_name": "gallium trichloride dimer", "adsorbate_formula": "Cl6Ga2", "surface": "α-cristobalite SiO₂(101) with 4.9 single silanols per nm²", "series": ["Adsorption of Ga2Cl6 on the metals, nitrides and oxides that meet in selective deposition, changing the surface"], "definition": "The energy of the slab with one adsorbate, less those of the relaxed clean slab and the free adsorbate, so that a negative one means binding. It has no zero-point, thermal or spin–orbit term.", "method": "Plane-wave PAW DFT, with a dipole correction and Gaussian smearing of 0.01 eV, extrapolated to none. r²SCAN+rVV10 relaxed the slabs at a cutoff of 570 eV with the Γ point. rev-vdW-DF2, RPBE-D3, HSE06-D3 and ωB97M-V are self-consistent single points on those structures, at 510 eV (570 for ωB97M-V). D3 is the dftd3 library's, with zero damping for RPBE and Becke–Johnson damping for HSE06. The free adsorbate is in a box, at Γ. The DFT code's cutoffs are the middle of a smooth edge, and its single points have its search for lower electronic states. The slab's runs have no spin, and that with the adsorbate was tested for a magnetic state.", "slab": "The slab was cut from the bulk crystal, with two sheets of tetrahedra. Its lowest layers are held at the bulk's places, and their cut bonds are capped with H. Its top was annealed with the learned potential PET-MAD-S 1.6, and r²SCAN+rVV10 then chose among several forms. Its cell has 64 O, 32 Si and 16 H, and one adsorbate on one side, which is 0.61 per nm².", "search": "The learned potential PET-MAD with D3 and another learned potential proposed poses from 240 starts and 48 further moves. DFT took a few steps in 10 trials, and went on to relax 4. The search was for the whole molecule, and didn't look for its reactions, whose products may lie much lower. Starts were put in contact, so a barrier may lie between the gas and a structure here.", "known_errors": "Against 14 measured energies of small molecules on hydroxylated silica, r²SCAN+rVV10 failed our check. It missed them by 0.51 eV on average (95% of their mean), mostly binding too strongly, and changes between like cases by 0.30 eV (326%). The other methods' errors in the energies were 83% in rev-vdW-DF2, 78% in RPBE-D3, 101% in HSE06-D3 and 93% in ωB97M-V. All but one of those cases set a powder against the best site of a small patch of glass, which has deep hollows and strained Si. They leave out additions across a Si–O bond, by a rule made after the first results. On quartz, the one crystal, r²SCAN+rVV10's error was 5%. None of those adsorbates had Cl or Ga. In 76 adsorptions of molecules on silicon and, less often, its oxide and nitride, mostly weak ones, the mean differences from our values corrected to CCSD(T) were 8% (0.05 eV) for r²SCAN+rVV10, 10% for rev-vdW-DF2, 12% for ωB97M-V, 15% for RPBE-D3 and 17% for HSE06-D3. In 70 random cases, two searches that were at least as thorough as this one differed by over 0.05 eV in five (by up to 1.2 eV, or about 50%), and in a sixth only one of them found a minimum with the molecule whole. So a lower structure is missed in a few per cent or more. In 25 cases, 1.3 to 2 times the area moved the energy by 0.02 eV on average (1%), and 0.19 at most. In 27 cases on nine crystalline faces, a slab half as thick again moved it by 0.01 eV on average (1%) and 0.08 at most, but on rutile TiO₂(110) the thickness moved it by up to 0.3 eV (12%).", "doubts": ["Some of these results are doubtful; see the notes after them."], "adsorption_energy_eV": {"r²SCAN+rVV10": -1.14, "rev-vdW-DF2": -0.94, "RPBE-D3": -0.9, "HSE06-D3": -1.27, "ωB97M-V": -1.19}, "agreement": "The 5 functionals agree on the sign. They span 0.37 eV, or 32% of r²SCAN+rVV10's value.", "in_r²SCAN+rVV10": {"geometry": {"about": "A bond here is a distance within 0.4 Å of the sum of two covalent radii, or 0.3 Å with H.", "binding": "1 of its Ga is bonded to 1 O of the surface. It accepts 2 hydrogen bonds. Within the adsorbate 1 Ga–Cl bond opened.", "bonds_to_the_surface": {"adsorbate Ga (which had bonds to 4 Cl) to surface O (which had bonds to 1 H and 1 Si)": {"ang": [1.98], "bond_index_ICOBI": [0.41]}}, "hydrogen_bonds_ang": [{"surface O–H···Cl": 2.21}, {"surface O–H···Cl": 2.29}], "height_of_its_lowest_Cl_over_the_outermost_O_ang": 0.72, "its_most_changed_bonds_free_and_adsorbed_ang": {"Ga–Cl": [[2.314, 3.718], [2.314, 2.122], [2.106, 2.175], [2.314, 2.371]]}, "largest_move_in_the_slab_but_for_H_ang": {"O": 0.55}, "shortest_distance_to_its_periodic_images_ang": 6.92}, "parts_of_the_energy_eV": {"straining_the_slab": 0.59, "straining_the_adsorbate": 1.19, "joining_the_two_in_those_shapes": -2.92}, "rVV10's_term_within_the_whole_eV": -0.44, "bader_charges_e": {"net_on_the_adsorbate's_atoms": -0.04, "at_its_closest_bonds_before_and_after": {"adsorbate Ga (which had bonds to 4 Cl)": [1.65, 1.72], "surface O (which had bonds to 1 H and 1 Si)": [-1.45, -1.44]}}, "dipole_of_the_free_adsorbate_debye": 0.05, "shift_of_the_vacuum_level_on_adsorption_eV": 0.49, "other_relaxed_structures": [{"binding": "1 of its Ga is bonded to 1 O of the surface. It accepts 2 hydrogen bonds. Within the adsorbate 1 Ga–Cl bond opened.", "closest_bonds": ["adsorbate Ga (which had bonds to 4 Cl) to surface O (which had bonds to 1 H and 1 Si), 2.01 Å"], "energy_from_the_same_zero_eV": -1.05}], "structure": {"about": "In Å, from the slab's nearest atom, with z along the outward normal.", "cell_ang": [[12.857, 0.0, 0.0], [-2.052, 12.692, 0.0], [0.0, 0.0, 29.0]], "adsorbate": ["Ga 4.65 0.06 2.56", "Cl 4.90 -2.07 2.65", "Cl 6.44 1.02 1.79", "Cl 3.67 1.00 4.20", "Ga 1.05 0.44 1.62", "Cl 0.36 2.37 2.11", "Cl 0.83 -1.35 2.72", "Cl 3.16 0.51 0.77"], "nearest_atoms_of_the_slab": ["O 0.00 0.00 0.00", "H 3.80 -2.75 0.86", "H 5.68 2.65 0.37", "H -0.18 -0.96 -0.06", "H 8.33 -0.18 0.35", "O 1.22 1.83 -1.37", "O 3.29 -2.97 0.07", "H 0.79 -3.27 0.11", "O 5.31 3.16 -0.38", "O 4.88 -1.29 -1.30", "Si -0.03 0.83 -1.48", "O 2.29 -1.46 -1.78", "O 3.70 2.00 -2.21", "O 9.00 -0.02 -0.32", "Si 3.62 -2.30 -1.36", "H 9.29 2.65 0.39", "O 6.06 1.03 -1.84", "O 0.00 -3.07 -0.41", "O 8.78 3.42 0.12", "Si 5.22 2.42 -1.81", "Si 2.24 2.65 -2.33"]}}, "orbital_levels_from_the_vacuum_eV": {"about": "A thin slab's edges differ from a thick crystal's, and may be those of either face. An empty level within 1.2 eV of the vacuum is left out.", "r²SCAN+rVV10": {"clean_slab_over_the_whole_zone": {"highest_filled": -8.31, "lowest_empty": -1.59}, "free_adsorbate": {"highest_filled": -8.42, "lowest_empty": -2.84}, "with_the_adsorbate_on_the_mesh": {"highest_filled": -8.44, "lowest_empty": -2.94, "shares_of_those_on_the_adsorbate": [0.98, 0.82]}}, "HSE06": {"clean_slab_over_the_whole_zone": {"highest_filled": -9.17, "lowest_empty": -1.4}, "free_adsorbate": {"highest_filled": -9.1, "lowest_empty": -2.5}, "with_the_adsorbate_on_the_mesh": {"highest_filled": -9.11, "lowest_empty": -2.65, "shares_of_those_on_the_adsorbate": [0.99, 0.79]}}}, "notes_on_the_results": {"doubts": ["It counts as whole, but has 1 Ga–Cl bond stretched by over 18%, and so has gone part of the way to a reaction."]}, "runs_below": "They are those on the slab with its adsorbate, and any that ran out of memory. The references' had like inputs, and are left out with their warnings. The first steps were stopped after six on purpose, which the DFT code can call a failure.", "run_times": ["relaxations with a learned potential, and not DFT (120 atoms): 46 s on one shared H100.", "search for poses with the learned potential PET-MAD-S 1.6.0 and D3 (120 atoms): 1,353 s on 16 vCPUs (AMD EPYC).", "r²SCAN+rVV10 first steps from several poses in the DFT code, 3 runs (120 atoms): 191 to 248 s each on 8 vCPUs (AMD EPYC).", "r²SCAN+rVV10 relaxation, 4 runs (120 atoms): 25 to 206 s each on 8 vCPUs (AMD EPYC).", "run in the DFT code that needed more memory: 165 s on 8 vCPUs (AMD EPYC).", "r²SCAN+rVV10 single point (120 atoms): 144 s on 16 vCPUs (AMD EPYC).", "r²SCAN+rVV10 single point (120 atoms): 153 s on 8 vCPUs (AMD EPYC).", "rev-vdW-DF2 and RPBE single points (120 atoms): 47 s on 8 vCPUs (AMD EPYC).", "HSE06 single point (120 atoms): 14 s on one H200.", "ωB97M-V single point (120 atoms): 23 s on one H200."]}